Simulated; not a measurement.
{"formula": "Sc2ZrAs3", "space_group": "Pnma", "property": "electric field gradients and quadrupole couplings", "method": {"name": "r²SCAN", "program": "dft", "known_error": "In our tests on 74 crystals, 83 quadrupole couplings of various elements lay typically 10% from the measured ones, and within 25% four times in five, though small ones can be far off."}, "caution": "Some of these results are doubtful; see the notes after them.", "values": {"sites": null}, "structure": {"cell": {"a": 7.722, "b": 5.462, "c": 11.587}, "sites": [["Sc", "4c", 0.1241, 0.25, 0.2506], ["Sc", "4c", 0.1243, 0.25, 0.583], ["Zr", "4c", 0.1249, 0.25, 0.9159], ["As", "4c", 0.3739, 0.25, 0.4164], ["As", "4c", 0.3748, 0.25, 0.7497], ["As", "4c", 0.3748, 0.25, 0.0838]], "relaxed_in": "r²SCAN", "starting_structure": "a calculated one from the Alexandria database"}, "ground_state": {"method": "r²SCAN", "program": "dft", "energy_above_hull_meV_per_atom": 4, "magnetic_order": "none"}, "notes_on_the_results": {"notes": ["The gradients are for atoms at rest. Vzz is the tensor's principal value of largest size, in 10²¹ V/m², and η its asymmetry. C_Q is the size of eQVzz/h, for ⁷⁵As, which has spin 3/2 and Q = +311 mb (Stone, IAEA, INDC(NDS)-0833, 2021). A site's number counts its element's sites in the structure's order. None is given as a value, since a gradient at As didn't settle.", "The gradient at As1 didn't settle, since its Vzz of about +0.18 changes by 0.25 on a coarser mesh of k-points.", "The gradient at As2 didn't settle, since its Vzz of about −0.49 changes by 0.23 on a coarser mesh of k-points.", "The gradient at As3 didn't settle, since its Vzz of about −0.33 changes by 0.16 on a coarser mesh of k-points.", "Vzz at other sites: Sc1 +0.26, Sc2 +0.22, Zr −0.60 (with η = 0.81, so of unsure sign). Vzz at Zr is unsure, since it changes much with the k-points.", "At another element's site that isn't called unsure, a coarser mesh of k-points may change the gradient by up to a quarter, or by 0.04 × 10²¹ V/m² where it is small."]}, "run_times": {"this_property": ["r²SCAN single point with electric field gradients, 2 runs (24 atoms): 53 s (384 k-points) and 80 s (210 k-points) on 16 vCPUs (Intel Xeon)."]}}